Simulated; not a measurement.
{"formula": "C15H7N3S2", "space_group": "P2_1/m", "property": "electric field gradients and quadrupole couplings", "method": {"name": "r²SCAN+rVV10", "program": "dft", "known_error": "In our tests on 74 crystals, 83 quadrupole couplings of various elements lay typically 10% from the measured ones, and within 25% four times in five, though small ones can be far off."}, "notes": ["The gradients are for atoms at rest. Vzz is the tensor's principal value of largest size. A coupling is the size of eQVzz/h, for the isotope's tabulated quadrupole moment Q (Stone, IAEA, INDC(NDS)-0833, 2021). A site's number counts its element's sites in the structure's order.", "Our tests had no ²H, and no ¹⁴N in a molecule. Where water or a CH₃, NH₃ or NH₄ group turns, a measured coupling is an average, and can be far smaller."], "caution": "Some of these results are doubtful; see the notes after them.", "values": {"sites": {"C1": {"Vzz_1e21_V_per_m2": -3.37, "asymmetry": 0.05}, "C2": {"Vzz_1e21_V_per_m2": -2.74, "asymmetry": 0.05}, "C3": {"Vzz_1e21_V_per_m2": -1.86, "asymmetry": 0.33}, "C4": {"Vzz_1e21_V_per_m2": 1.53, "asymmetry": 0.82}, "C5": {"Vzz_1e21_V_per_m2": -3.28, "asymmetry": 0.05}, "C6": {"Vzz_1e21_V_per_m2": 3.11, "asymmetry": 0.1}, "C7": {"Vzz_1e21_V_per_m2": -1.93, "asymmetry": 0.88}, "C8": {"Vzz_1e21_V_per_m2": -1.85, "asymmetry": 0.99}, "C9": {"Vzz_1e21_V_per_m2": -3.48, "asymmetry": 0.1}, "C10": {"Vzz_1e21_V_per_m2": 3.26, "asymmetry": 0.0}, "C11": {"Vzz_1e21_V_per_m2": -2.55, "asymmetry": 0.0}, "C12": {"Vzz_1e21_V_per_m2": 3.11, "asymmetry": 0.11}, "C13": {"Vzz_1e21_V_per_m2": 2.78, "asymmetry": 0.18}, "H1": {"Vzz_1e21_V_per_m2": 2.7, "asymmetry": 0.07, "isotope": "2H", "quadrupole_coupling_size_MHz": 0.187, "highest_NQR_line_MHz": 0.143}, "H2": {"Vzz_1e21_V_per_m2": 2.77, "asymmetry": 0.06, "isotope": "2H", "quadrupole_coupling_size_MHz": 0.191, "highest_NQR_line_MHz": 0.146}, "H3": {"Vzz_1e21_V_per_m2": 2.87, "asymmetry": 0.07, "isotope": "2H", "quadrupole_coupling_size_MHz": 0.198, "highest_NQR_line_MHz": 0.152}, "H4": {"Vzz_1e21_V_per_m2": 2.93, "asymmetry": 0.07, "isotope": "2H", "quadrupole_coupling_size_MHz": 0.203, "highest_NQR_line_MHz": 0.155}, "H5": {"Vzz_1e21_V_per_m2": 2.88, "asymmetry": 0.08, "isotope": "2H", "quadrupole_coupling_size_MHz": 0.199, "highest_NQR_line_MHz": 0.153}, "N1": {"Vzz_1e21_V_per_m2": -7.58, "asymmetry": 0.35, "Vzz_axis": "towards a neighbouring C", "isotope": "14N", "quadrupole_coupling_size_MHz": 3.75, "highest_NQR_line_MHz": 3.14}, "N2": {"Vzz_1e21_V_per_m2": -7.1, "asymmetry": 0.41, "Vzz_axis": "towards a neighbouring C", "isotope": "14N", "quadrupole_coupling_size_MHz": 3.51, "highest_NQR_line_MHz": 2.99}, "N3": {"Vzz_1e21_V_per_m2": -8.01, "asymmetry": 0.31, "Vzz_axis": "towards a neighbouring C", "isotope": "14N", "quadrupole_coupling_size_MHz": 3.96, "highest_NQR_line_MHz": 3.28}, "S1": {"Vzz_1e21_V_per_m2": 17.6, "asymmetry": 0.46, "isotope": "33S", "quadrupole_coupling_size_MHz": 29.5, "highest_NQR_line_MHz": 15.2}, "S2": {"Vzz_1e21_V_per_m2": 17.5, "asymmetry": 0.43, "isotope": "33S", "quadrupole_coupling_size_MHz": 29.4, "highest_NQR_line_MHz": 15.2}}}, "structure": {"cell": {"a": 10.231, "b": 6.633, "c": 10.536, "beta": 113.03}, "sites": [["C", "2e", 0.0126, 0.25, 0.3985], ["C", "2e", 0.0141, 0.25, 0.8583], ["C", "2e", 0.0657, 0.25, 0.6395], ["C", "2e", 0.1198, 0.25, 0.534], ["C", "2e", 0.2397, 0.25, 0.3053], ["C", "2e", 0.2644, 0.25, 0.554], ["C", "2e", 0.3164, 0.25, 0.4497], ["C", "2e", 0.3783, 0.25, 0.695], ["C", "2e", 0.465, 0.25, 0.4878], ["C", "2e", 0.6167, 0.25, 0.9422], ["C", "2e", 0.8858, 0.25, 0.754], ["C", "4f", 0.4435, 0.5687, 0.1197], ["C", "4f", 0.4375, 0.0677, 0.7572], ["H", "2e", 0.0363, 0.25, 0.9676], ["H", "2e", 0.7098, 0.25, 0.0384], ["H", "2e", 0.7843, 0.25, 0.7633], ["H", "4f", 0.3969, 0.0728, 0.0722], ["H", "4f", 0.3915, 0.5728, 0.707], ["N", "2e", 0.1895, 0.25, 0.1858], ["N", "2e", 0.5865, 0.25, 0.5165], ["N", "2e", 0.9185, 0.25, 0.2917], ["S", "2e", 0.1593, 0.25, 0.8142], ["S", "2e", 0.8846, 0.25, 0.5908]], "relaxed_in": "r²SCAN+rVV10", "starting_structure": "a measured one from the Crystallography Open Database"}, "ground_state": {"method": "r²SCAN+rVV10", "program": "dft", "energy_above_hull_meV_per_atom": 361, "magnetic_order": "none"}, "notes_on_the_results": {"notes": ["By Löwdin's projections, N1's p orbital along the axis of Vzz holds 1.49 electrons, and the two across it 1.12 each on average; N2's p orbital along the axis of Vzz holds 1.49 electrons, and the two across it 1.14 each on average; N3's p orbital along the axis of Vzz holds 1.49 electrons, and the two across it 1.10 each on average. These counts move charge from anions to cations, so they compare only between sites with like neighbours, and to about 0.03 electron. In our tests such counts followed large changes of a gradient, but not always those of about 10%.", "Where the asymmetry is near 1, Vzz's sign and axis say little.", "The remaining notes are on the crystal's structure and ground state.", "Its volume ends 6% smaller than in the measured structure from which it began. The calculation leaves out thermal and zero-point expansion.", "In our tests on crystals of molecules, so narrow a gap in r²SCAN+rVV10 was typically 25 to 40% narrower than HSE06's, which may itself be too narrow."]}, "run_times": {"this_property": ["r²SCAN+rVV10 single point with electric field gradients (54 atoms, 60 k-points): 21 s on 16 vCPUs (Intel Xeon).", "r²SCAN+rVV10 single point (54 atoms, 60 k-points): 23 s on 16 vCPUs (AMD EPYC).", "Together these used 12 vCPU-minutes."]}}